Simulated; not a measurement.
{"formula": "InF3", "space_group": "Pm-3m", "property": "electronic permittivity and Born charges", "method": {"name": "HSE06 perturbation theory, with the ions held, on the structure from r²SCAN", "program": "dft", "known_error": "In our tests of HSE06 on 19 crystals without moments, the electronic permittivity was typically 2% from the measured one, and at worst 35% too low."}, "notes": ["The indices and the reflectance, at normal incidence, hold well below the gap and above the vibrations, and the polarisability is by Clausius and Mossotti's relation.", "Tensors have x along a and y in the plane of a and b, and a Born tensor is that of the atom at its site's listed position, with a row for each direction of the field.", "The structure's stability wasn't tested in HSE06.", "The remaining notes are on the crystal's structure and ground state.", "The gap of a halide in r²SCAN is typically 25 to 35% too narrow, by our tests."], "values": {"electronic_permittivity": 1.96, "refractive_index": 1.4, "principal_refractive_indices": [1.399, 1.399, 1.399], "birefringence": 0.0, "reflectance_below_the_gap": 0.028, "electronic_polarisability_Å3_per_formula_unit": 4.09, "electronic_permittivity_tensor": [[1.96, 0, 0], [0, 1.96, 0], [0, 0, 1.96]], "born_charges_e": [{"site": "In", "mean": 3.33}, {"site": "F", "mean": -1.11, "tensor": [[-1.98, 0, 0], [0, -0.68, 0], [0, 0, -0.68]]}]}, "measured": ["Measured on InF3 (R-3c): refractive index 1.453 (at 589 nm, only one index listed)."], "structure": {"cell": {"a": 4.136}, "sites": [["In", "1a", 0, 0, 0], ["F", "3d", 0.5, 0, 0]], "relaxed_in": "r²SCAN", "starting_structure": "a calculated one from the Open Quantum Materials Database"}, "ground_state": {"method": "r²SCAN", "program": "dft", "energy_above_hull_meV_per_atom": 18, "magnetic_order": "none"}, "notes_on_the_results": {"notes": ["The remaining notes are on the crystal's structure and ground state.", "The crystal's relaxation began in space group R-3m with 4 atoms in the primitive cell, and ended within 0.03 Å of the higher symmetry of space group Pm-3m.", "The crystal lies 18 meV per atom above another structure of this formula, a measured one (COD 1535574) in space group R-3c."]}, "run_times": {"this_property": ["HSE06 single point (4 atoms, 32 k-points): 5 s on 16 vCPUs (Intel Xeon).", "HSE06 DFPT permittivity and Born charges with their ground state (4 atoms, 32 k-points, further k-points of its own for the field's response): 15 s on 16 vCPUs (Intel Xeon).", "Together these used 5.3 vCPU-minutes."]}}